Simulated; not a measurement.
{"formula": "Ti", "space_group": "P6_3/mmc", "property": "dilute substitutional solute", "of": {"solute": "W"}, "method": {"name": "r²SCAN supercell, relaxed in a fixed cell and corrected for its strain", "program": "dft", "known_error": "In pure non-magnetic metals, plain r²SCAN missed 22 measured heats of solution by 0.13 eV on average and up to 0.5, 32 changes of volume by 0.6 Å³ and up to 3.8, with transition metals' the worst, and 18 bindings with a vacancy by 0.07 eV and up to 0.2, and all three heats at saturation were 0.3 to 0.7 eV too high."}, "notes": ["One atom of W took the place of one of Ti in a supercell of 48 atoms that repeats every 9.3 Å, and the atoms were relaxed in the fixed cell.", "No site between the atoms was calculated. Each relaxation kept its starting symmetry, so a lower form with less would have been missed. Zero-point motion and the entropy of vibrations are left out.", "The remaining notes are on the crystal's structure and ground state.", "A real form can lie above another if it is made at high pressure or temperature. DFT can also misrank two forms, as r²SCAN puts rutile above anatase, and hcp Co above bcc."], "caution": "Some of these results are doubtful; see the notes after them.", "structure": {"cell": {"a": 2.936, "c": 4.638}, "sites": [["Ti", "2c", "1/3", "2/3", 0.25]], "relaxed_in": "r²SCAN", "starting_structure": "a measured one from the Crystallography Open Database"}, "values": {"replaces": "Ti", "heat_of_solution_from_its_element_eV": 0.81, "heat_of_solution_at_saturation_eV": 0.92, "change_of_volume_Å3_per_solute_atom": -2.4, "strongest_binding_with_a_neighbouring_vacancy_eV": 0.15}, "ground_state": {"method": "r²SCAN", "program": "dft", "energy_above_hull_meV_per_atom": 22, "magnetic_order": "none"}, "notes_on_the_results": {"notes": ["Its heat of solution is 0.81 eV, counted from bcc W (space group Im-3m). At saturation the heat is 0.92 eV, with a chemical potential, counted from the element at 0 K, of −0.11 eV for W, in equilibrium with solid TiW₄ from our own calculations. That heat depends on how stable solid TiW₄ really is, for which only a predicted structure was used. The higher that is, the less dissolves.", "Relaxing moves the nearest atoms: 12 Ti by 0.02 Å inwards on average. By the cell's stress and the host's bulk modulus, each atom of W would shrink the crystal by 2.4 Å³, or 14% of a mean atom's volume. The W has next to no moment.", "Its binding energy with a vacancy of Ti at 2.87 Å is 0.15 eV, so they attract. There the W moves 0.14 Å away from the empty site. With other neighbours it is 0.15 eV for Ti at 2.94 Å. Each is counted from the solute and the vacancy in cells of their own, with every cell corrected for its strain.", "With the vacancy, the cell has a net moment of 0.5 μB, which the real crystal may lack, and the binding energy is that of this magnetic state.", "The remaining notes are on the crystal's structure and ground state.", "The crystal lies 22 meV per atom above another structure of this formula, one from the Materials Project in space group P6/mmm."]}, "run_times": {"this_property": ["Choice of a supercell: 3 s on 16 vCPUs (AMD EPYC).", "r²SCAN single point, 3 runs (2 atoms, 6,048 k-points): 6 to 9 s each on 4 vCPUs (AMD EPYC), summing to 24 s.", "r²SCAN single point, 9 runs: from 62 s (48 atoms, 3×3×3 k-mesh, spin-polarised) to 7.6 min (47 atoms, 3×3×3 k-mesh, spin-polarised) on 16 vCPUs, summing to 39 min.", "r²SCAN single point, 2 runs (47 atoms, 252 k-points, spin-polarised): 9.1 to 12 min each on 32 vCPUs (AMD EPYC).", "r²SCAN relaxation in a fixed cell, 11 runs (3×3×3 k-mesh): from 35 s (48 atoms, 3 steps) to 6.7 min (47 atoms, spin-polarised, 7 steps) on 16 vCPUs (AMD EPYC), summing to 21 min.", "Together these used 27 vCPU-hours.", "Its runs, timed or not, include those on the perfect crystal, but not any shared ones behind its elements' energies and its competing phases."]}}